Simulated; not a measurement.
{"formula": "Zn2SiO4", "space_group": "R-3", "property": "relaxed structure and ground state", "method": {"name": "rVV10", "program": "VASP 6.6.1", "in_general": "The crystal is relaxed with density functional theory in VASP, a plane-wave PAW code, using rVV10, a nonlocal van der Waals functional, with spin. DFT starts from a learned potential's guess (PET-MAD or PET-OMat) where that lies near the starting structure, and from the starting structure too where the guess goes far. A few collinear magnetic orders are tried wherever a moment survives, and the relaxation keeps the starting symmetry unless such an order lowers it. All this is at 0 K, for perfectly ordered crystals, without zero-point energy, spin–orbit coupling or a Hubbard U. VASP gives the energies, forces and stresses, and our own optimiser moves the atoms and the cell, with the stress corrected for the finite cutoff."}, "structure": {"cell": {"a": 14.121, "c": 9.427}, "sites": [["Zn", "18f", 0.0175, 0.2096, 0.0842], ["Zn", "18f", 0.0229, 0.2145, 0.4184], ["Si", "18f", 0.0159, 0.2114, 0.7504], ["O", "18f", 0.0034, 0.3217, 0.7486], ["O", "18f", 0.0772, 0.206, 0.8962], ["O", "18f", 0.0821, 0.208, 0.6072], ["O", "18f", 0.1053, 0.2154, 0.2498]], "relaxed_in": "rVV10", "starting_structure": "a measured one from the Crystallography Open Database", "before_relaxation": {"space_group": "R-3", "cell": {"a": 13.948, "c": 9.315}, "sites": [["Zn", "18f", 0.0174, 0.2091, 0.0846], ["Zn", "18f", 0.0231, 0.215, 0.4186], ["Si", "18f", 0.0161, 0.2116, 0.7506], ["O", "18f", 0.0042, 0.322, 0.751], ["O", "18f", 0.0773, 0.2056, 0.8964], ["O", "18f", 0.0836, 0.2092, 0.6074], ["O", "18f", 0.106, 0.2164, 0.2505]]}}, "values": {"volume_Å3_per_atom": 12.92, "density_g_per_cm3": 4.09, "formation_energy_eV_per_atom": -2.152, "band_gap_eV": 2.52, "least_direct_gap_eV": 2.52, "magnetic_order": "none"}, "measured": ["Measured at an unlisted temperature: a = 13.948 Å and c = 9.315 Å (Klaska et al., Acta Crystallographica B, 1978; COD 9007627). The relaxed volume is 3.7% larger. In the measured cell, the relaxed fractional coordinates put every atom within 0.03 Å of its measured place."], "notes_on_the_results": {"notes": ["Relaxed Zn₂SiO₄: space group R-3, 42 atoms in the primitive cell, 12.92 Å³ per atom, 4.09 g/cm³", "Neighbours: Zn1 and Zn2 have 4 O at 1.97 to 2.01 Å [ZnO₄ tetrahedron, angles 103 to 118°]. Si has 4 O (2 at 1.65 and 2 at 1.66 Å) [SiO₄ tetrahedron]. O1, O2, O3 and O4 have 1 Si at 1.65 to 1.66 Å and 2 Zn at 1.97 to 2.01 Å. The shortest Zn–Si distance is 3.13 Å and Zn–Zn 3.15 Å.", "Formation energy: −2.152 eV per atom, from hcp Zn (space group P6_3/mmc), Si (space group Fd-3m) and O₂ molecules.", "Magnetism: no moments survive from a start with parallel spins.", "Band gap (rVV10): 2.52 eV, direct, at Γ."]}, "run_times": {"this_calculation": ["The learned potential PET-MAD, first guess at the structure, which DFT may not use (42 atoms): 16 s on 4 vCPUs (AMD EPYC).", "VASP, rVV10 single point, 2 runs (42 atoms): 4.0 min (3×3×3 k-mesh, spin-polarised, light settings) and 5.9 min (54 k-points) on 32 vCPUs.", "The learned potential PET-OMat, finite-difference Hessian to precondition DFT's relaxation (42 atoms): 14 s on 4 vCPUs (AMD EPYC).", "VASP, rVV10 relaxation (42 atoms, 3×3×3 k-mesh, 3 steps): 11 min on 32 vCPUs (AMD EPYC).", "VASP, rVV10 single point with band energies (42 atoms, 3×3×3 k-mesh, bands at 50 k-points): 8.6 min on 32 vCPUs (AMD EPYC).", "Together these used 16 vCPU-hours."]}}